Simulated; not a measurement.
{"formula": "Ni2PdZn8", "space_group": "Cmmm", "property": "Bader charges", "method": {"name": "r²SCAN, with Bader's analysis of the density", "program": "our DFT code", "known_error": "In our tests on over 100 crystals, our DFT code's and VASP's mean charges of an element differed by 0.01 e in the median, and by about 0.3 e at most, in perchlorates, where our DFT code's match a calculation with all the electrons."}, "notes": ["A Bader charge is not an oxidation state: in a salt it's usually smaller, and in an alloy it also counts how the atoms share the space.", "Our own script averages the atoms' charges, and gives any maximum of the density on a bond between two like atoms of a non-metal or metalloid to those atoms.", "Electrons between the atoms, as in an electride, count as an atom's unless the density has a maximum there."], "structure": {"cell": {"a": 7.634, "b": 9.799, "c": 4.031}, "sites": [["Ni", "4i", 0, 0.1219, 0], ["Pd", "2c", 0.5, 0, 0.5], ["Zn", "4h", 0.1625, 0, 0.5], ["Zn", "4j", 0, 0.2441, 0.5], ["Zn", "8p", 0.1722, 0.3647, 0]], "relaxed_in": "r²SCAN", "starting_structure": "a calculated one from the Alexandria database"}, "values": {"mean_charges_e": {"Ni": -0.41, "Pd": -0.81, "Zn": 0.2}, "mean_basin_volumes_Å3": {"Ni": 13.2, "Pd": 18.0, "Zn": 13.3}}, "ground_state": {"method": "r²SCAN", "program": "our DFT code", "energy_above_hull_meV_per_atom": 69, "magnetic_order": "none"}, "run_times": {"this_property": ["Our DFT code, r²SCAN single point with Bader charges (11 atoms, 588 k-points): 62 s on 4 vCPUs (Intel Xeon)."]}}